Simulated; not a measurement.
{"formula": "Co3RhAs4", "space_group": "Pm", "property": "magnetic ground state among collinear orders", "method": {"name": "r²SCAN", "program": "dft", "known_error": "On metals of V to Ni other than oxides and halides in our tests, it told rightly whether a magnet has a net moment or is an antiferromagnet in 82 of 96, made strong magnets' net moments 14% too large on average, and gave moments to 13 of 22 that have no magnetic order. Its competing phases and elements may have used any of our builds. Put on one zero, their energies agreed within 0.13 meV per atom in nine of ten, but about one magnetic run in fifty ended in another state."}, "notes": ["The moments are spins alone, and a site's is that within a sphere whose radius is about 0.4 of its atom's shortest bond.", "A label such as Co1 counts that element's sites, in the structure's order.", "The polarisation is averaged over about 0.1 eV.", "Moments that are too large can reverse the polarisation's sign, as they do in iron.", "r²SCAN puts the magnetic metals Cr, Fe and Co too low in energy beside many of their compounds, so one that has been made can seem unstable, most of all where that element is among its competing phases.", "In our tests r²SCAN made most magnetic metals' net moments too large, a few by over half. A weak moment can be several times too large, and even a large one may not be real."], "caution": "Some of these results are doubtful; see the notes after them.", "values": {"magnetic_order": "ferromagnetic", "kind_of_order_is_decided_in_this_method": true, "net_moment_μB_per_formula_unit": 1.37, "magnetisation_T": 0.14, "site_moments_μB": {"Co1": 0.31, "Co2": 0.56, "Co3": 0.63}, "spin_polarisation_at_fermi_level_percent": 39, "list_of_orders": [{"order": "parallel spins", "energy_meV_per_magnetic_atom": 0}, {"order": "spins opposed in none of the Co2–Co3 pairs at 2.97 Å, none at 3.95 Å and all of the Co2–Co2 pairs at 5.33 Å (0.7 μB on only 2/3 of the Co)", "energy_meV_per_magnetic_atom": 18.9}, {"order": "spins opposed in none of the Co1–Co2 pairs at 2.69 Å, none of the Co2–Co3 pairs at 2.97 Å, none of the Co1–Co1 pairs at 3.50 Å, all of the Co2–Co3 pairs at 3.95 Å, none of the Co2–Co2 pairs at 5.33 Å and all of the Co1–Co1 pairs at 5.95 Å", "energy_meV_per_magnetic_atom": 25}, {"order": "spins opposed in all of the Co1–Co2 pairs at 2.69 Å, half of the Co2–Co3 pairs at 2.97 Å, all of the Co1–Co1 pairs at 3.50 Å, half of the Co2–Co3 pairs at 3.95 Å, all of the Co2–Co2 pairs at 5.33 Å and none of the Co1–Co1 pairs at 5.95 Å", "energy_meV_per_magnetic_atom": 51}]}, "structure": {"cell": {"a": 5.329, "b": 3.501, "c": 5.95, "beta": 90.15}, "sites": [["Co", "1a", 0, 0, 0], ["Co", "1a", 0.4965, 0, 0.9156], ["Co", "1b", 0.4958, 0.5, 0.5115], ["Rh", "1b", 0.9955, 0.5, 0.4088], ["As", "1a", 0.3117, 0, 0.2885], ["As", "1a", 0.7846, 0, 0.6325], ["As", "1b", 0.2059, 0.5, 0.8004], ["As", "1b", 0.6952, 0.5, 0.1117]], "relaxed_in": "r²SCAN", "starting_structure": "a calculated one from the Open Quantum Materials Database"}, "ground_state": {"method": "r²SCAN", "program": "dft", "energy_above_hull_meV_per_atom": 56}, "notes_on_the_results": {"notes": ["By their coarse meshes of k-points, the list's energies can be several meV off.", "This is the lowest state found from 25 collinear starts. The list's distances and energies, per magnetic atom, are from rougher runs with fewer k-points, on the structure relaxed from parallel spins. With the two compared states relaxed and with the full k-points, the best other state lies 14.7 meV per magnetic atom higher. The list leaves out further states, from +28 up. The atoms that count as magnetic here are 2/3 of the Co."]}}